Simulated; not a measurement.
{"material": "PbZr₀.₂₅Ti₀.₇₅O₃/K₀.₅Na₀.₅TaO₃ on SrTiO₃(001)", "family": "junctions of perovskite oxides", "design": {"substrate": "SrTiO3", "face": "001", "first": "PbZr0.25Ti0.75O3", "second": "K0.5Na0.5TaO3"}, "junction": "PbZr₀.₂₅Ti₀.₇₅O₃/K₀.₅Na₀.₅TaO₃ on SrTiO₃(001)", "structure": "perovskite", "substrate": "SrTiO₃", "face": "(001)", "method": {"program": "dft", "version": "0.2.0 for most permittivities and relaxations of superlattices", "settings": "PAW at 520 eV. Each layer is relaxed in r²SCAN as a strained bulk crystal. Its band edges are those of a dielectric-dependent hybrid, which is PBE0 with its share of exact exchange set once to the inverse of the layer's electronic permittivity in r²SCAN. r²SCAN adds the shifts from a finer k-mesh and from spin–orbit coupling. The potentials at the atoms of an r²SCAN superlattice line up the two layers, whose middles are held while the interfaces relax, and the barriers are the mean of its two interfaces'."}, "check_against_measurements": {"summary": "The barrier for holes was compared with five measured junctions (Schafranek et al., 2011; Treske et al., 2015; Baniecki et al., 2017; Kim et al., 2019; Hoffmann et al., 2026), which are too few for a verdict. Two of the five are photoemission values that their authors think 0.3 and 0.4 eV too small, and two more junctions were left out since laboratories disagree. Its mean error was 0.58 eV in a value, more than the measured values' mean size of 0.34 eV, and 0.43 eV in a change between two junctions, which beats predicting no change (0.73 eV) only through one of the five. Two barriers calculated as 1.1 eV were measured as 0.16 and 0.30 eV, and one calculated as −0.54 eV as 0.15 eV. HSE06, which hadn't been chosen beforehand, did better on the same five, with 0.37 eV in a value and 0.16 eV in a change. The barrier for electrons did worse than predicting no change, with a mean error of 1.2 eV on six junctions, whose values were derived from valence offsets and gaps, or from tunnelling fits that their authors call underestimates (Kim et al., 2017 and 2019; Cho et al., 2021). Alloys and the gaps are unchecked.", "properties": {"barrier for holes": {"bar": "missed, with too few cases, an error in a change of 0.43 eV, against a bar of 0.35 and 0.73 for predicting no change, and an error in a value of 0.58 eV, against a bar of 0.17", "least_change_taken_as_resolved": "0.75 eV"}}, "failed": {"barrier for electrons": "an error in a change of 0.83 eV, against a bar of 0.13 and 0.27 for predicting no change"}}, "warnings": "An alloy is one small ordered cell, the interfaces are undoped, and the atoms don't vibrate. Whether a layer could be grown, or would relax its strain, separate or take another structure, is untested. Each bulk layer keeps a centre of inversion, so a ferroelectric is calculated unpolarised. The superlattice's free planes can polarise. In five junctions with a titanate, barring their moves in the plane changed the r²SCAN line-up by up to 0.05 eV. Relaxed in the DFT code's r²SCAN, eleven alloys' lattice constants lay from 0.1% below to 0.8% above the interpolated ones, so an alloy's strains can be out by that much. Two B cations in equal amounts are in rock-salt order, whose gap may be far from a random alloy's. The layers share an AO plane at one interface and a BO₂ plane at the other, and the barriers are the mean of the two. Those planes leave no charge even where the cations' valences differ, so any electron gas is left out.", "definitions": "The barrier for electrons is the second layer's conduction edge less the first's, and that for holes is the first's valence edge less the second's. Of the four methods, the last is the result, and the only one that the check against measurements speaks of. The substrate only sets the lattice in the plane. Strain is positive under tension, against a lattice that in an alloy is interpolated linearly between calculated ones.", "barriers_from_the_first_layer_into_the_second_eV": {"r²SCAN": {"electrons": 0.265, "holes": 0.771}, "HSE06": {"electrons": 0.129, "holes": 1.055}, "dielectric-dependent hybrid": {"electrons": 0.383, "holes": 1.309}, "that hybrid with spin–orbit coupling": {"electrons": 0.264, "holes": 1.308}}, "calculated_alignment": "straddling (type I)", "layers": [{"material": "PbZr₀.₂₅Ti₀.₇₅O₃", "is_an_ordered_model_of_an_alloy": true, "strains_along_the_cell_vectors_in_the_plane_percent": [-1.97, -1.97], "principal_strains_in_the_plane_percent": [-1.97, -1.97], "strain_along_the_growth_percent": 2.17, "mean_bonds_A": {"Zr–O": 2.076, "Ti–O": 1.969}, "mean_B_O_B_angles_degrees": {"in the plane": 164.9, "across the plane": 177.3}, "electronic_permittivity_r2scan": 7.16, "share_of_exact_exchange": 0.14, "orbitals_of_the_edges_r2scan": {"valence": {"O 2p": 0.74, "Pb 6s": 0.256}, "conduction": {"Ti 3d": 0.999}}, "gap_eV": {"r²SCAN": 1.769, "HSE06": 2.576, "dielectric-dependent hybrid": 2.457, "that hybrid with spin–orbit coupling": 2.437}, "structure_before_relaxing_A": {"symbols": ["O", "O", "O", "O", "O", "O", "O", "O", "O", "O", "O", "O", "Zr", "Ti", "Ti", "Ti", "Pb", "Pb", "Pb", "Pb"], "cell": [[5.524, 0.0, 0.0], [0.0, 5.524, 0.0], [0.0, 0.0, 8.064696]], "positions": [[1.2429, 1.5191, -0.20162], [4.0049, 1.2429, 0.20162], [1.5191, 4.2811, -0.20162], [4.2811, 4.0049, 0.20162], [0.276197, 0.0, 2.016174], [2.485803, 2.762, 2.016174], [1.2429, 1.5191, 4.233968], [4.0049, 1.2429, 3.830728], [1.5191, 4.2811, 4.233968], [4.2811, 4.0049, 3.830728], [-0.276197, 0.0, 6.048522], [3.038197, 2.762, 6.048522], [0.0, 0.0, 0.0], [2.762, 2.762, 0.0], [0.0, 0.0, 4.032348], [2.762, 2.762, 4.032348], [2.762, 0.0, 2.016174], [0.0, 2.762, 2.016174], [2.762, 0.0, 6.048522], [0.0, 2.762, 6.048522]]}, "structure_after_relaxing_A": {"symbols": ["O", "O", "O", "O", "O", "O", "O", "O", "O", "O", "O", "O", "Zr", "Ti", "Ti", "Ti", "Pb", "Pb", "Pb", "Pb"], "cell": [[5.524, 0.0, 0.0], [-0.0, 5.524, 0.0], [-0.000894, -0.012095, 8.141715]], "positions": [[1.14001, 1.706443, 8.126948], [3.805673, 1.141192, 0.03395], [1.717433, 4.370713, 8.107765], [4.383096, 3.805463, 0.014766], [0.040062, -0.023537, 2.102777], [2.718364, 2.781749, 2.052138], [1.457806, 1.299784, 4.082623], [4.217499, 1.451947, 4.034879], [1.305607, 4.059958, 4.106835], [4.0653, 4.212122, 4.059091], [5.483045, 0.011443, 6.038938], [2.804742, 2.730156, 6.089576], [0.0, 0.0, -0.0], [2.762, 2.762, -0.0], [-0.000447, -0.006047, 4.070857], [2.761553, 2.755953, 4.070857], [2.757627, -0.015048, 2.102555], [0.016777, 2.75997, 2.101288], [2.765479, 0.002953, 6.039159], [-0.017671, 2.751935, 6.040427]]}}, {"material": "K₀.₅Na₀.₅TaO₃", "is_an_ordered_model_of_an_alloy": true, "strains_along_the_cell_vectors_in_the_plane_percent": [-0.77, -0.77], "principal_strains_in_the_plane_percent": [-0.77, -0.77], "strain_along_the_growth_percent": 1.34, "mean_bonds_A": {"Ta–O": 1.974}, "mean_B_O_B_angles_degrees": {"in the plane": 168.3, "across the plane": 180.0}, "electronic_permittivity_r2scan": 4.78, "share_of_exact_exchange": 0.209, "orbitals_of_the_edges_r2scan": {"valence": {"O 2p": 0.999}, "conduction": {"O 2p": 0.012, "Ta 5d": 0.988}}, "gap_eV": {"r²SCAN": 2.805, "HSE06": 3.76, "dielectric-dependent hybrid": 4.149, "that hybrid with spin–orbit coupling": 4.009}, "structure_before_relaxing_A": {"symbols": ["O", "O", "O", "O", "O", "O", "O", "O", "O", "O", "O", "O", "Ta", "Ta", "Ta", "Ta", "K", "Na", "K", "Na"], "cell": [[5.524, 0.0, 0.0], [0.0, 5.524, 0.0], [0.0, 0.0, 7.909714]], "positions": [[1.2429, 1.5191, -0.197741], [4.0049, 1.2429, 0.197741], [1.5191, 4.2811, -0.197741], [4.2811, 4.0049, 0.197741], [0.276203, 0.0, 1.977429], [2.485797, 2.762, 1.977429], [1.5191, 1.2429, 4.152598], [4.2811, 1.5191, 3.757116], [1.2429, 4.0049, 4.152598], [4.0049, 4.2811, 3.757116], [-0.276203, 0.0, 5.932286], [3.038203, 2.762, 5.932286], [0.0, 0.0, 0.0], [2.762, 2.762, 0.0], [0.0, 0.0, 3.954857], [2.762, 2.762, 3.954857], [2.762, 0.0, 1.977429], [0.0, 2.762, 1.977429], [2.762, 0.0, 5.932286], [0.0, 2.762, 5.932286]]}, "structure_after_relaxing_A": {"symbols": ["O", "O", "O", "O", "O", "O", "O", "O", "O", "O", "O", "O", "Ta", "Ta", "Ta", "Ta", "K", "Na", "K", "Na"], "cell": [[5.524, 0.0, 0.0], [0.0, 5.524, 0.0], [0.0, -4e-05, 7.978553]], "positions": [[1.226007, 1.535953, 7.9787], [4.015701, 1.253702, -0.0001], [1.508299, 4.270257, 7.978653], [4.297993, 3.988006, -0.000147], [-0.000165, -1e-05, 1.994638], [2.762197, 2.76199, 1.994638], [1.508299, 1.253682, 3.989176], [4.297993, 1.535973, 3.989424], [1.226007, 3.987986, 3.989129], [4.015701, 4.270278, 3.989376], [5.524165, -3e-05, 5.983914], [2.761803, 2.76197, 5.983914], [0.0, 0.0, -0.0], [2.762, 2.762, -0.0], [0.0, -2e-05, 3.989276], [2.762, 2.76198, 3.989276], [2.761964, -1e-05, 1.994638], [-5e-05, 2.76199, 1.994638], [2.762036, -3e-05, 5.983914], [5e-05, 2.76197, 5.983914]]}}], "superlattice": {"thicknesses_A": {"K₀.₅Na₀.₅TaO₃": 21.9, "PbZr₀.₂₅Ti₀.₇₅O₃": 26.5}, "atoms_held": [1, 3, 6, 8, 11, 14, 17, 20, 23, 26, 29, 31, 34, 36, 39, 42, 45, 48, 51, 53, 56, 59, 63, 66, 70, 73, 76, 79, 82, 85, 89, 92, 95, 98, 102, 105, 108, 111, 115, 118], "structure_before_relaxing_A": {"symbols": ["O", "O", "O", "O", "O", "O", "O", "O", "O", "O", "O", "O", "O", "O", "O", "O", "O", "O", "O", "O", "O", "O", "O", "O", "O", "O", "O", "O", "O", "O", "O", "O", "O", "Ta", "Ta", "Ta", "Ta", "Ta", "Ta", "Ta", "Ta", "Ta", "Ta", "Ta", "K", "K", "K", "Na", "Na", "Na", "K", "K", "Na", "Na", "Na", "O", "O", "O", "O", "O", "O", "O", "O", "O", "O", "O", "O", "O", "O", "O", "O", "O", "O", "O", "O", "O", "O", "O", "O", "O", "O", "O", "O", "O", "O", "O", "O", "O", "O", "O", "O", "O", "O", "O", "Zr", "Zr", "Zr", "Ti", "Ti", "Ti", "Ti", "Ti", "Ti", "Ti", "Ti", "Ti", "Ti", "Pb", "Pb", "Pb", "Pb", "Pb", "Pb", "Pb", "Pb", "Pb", "Pb", "Pb", "Pb", "Pb"], "cell": [[5.524, 0.0, 0.0], [0.0, 5.524, 0.0], [-0.002906, -0.039419, 48.401594]], "positions": [[1.226007, 1.535993, 0.000147], [1.226007, 1.535953, 7.9787], [1.226007, 1.535913, 15.957253], [4.015701, 1.253662, 7.978453], [4.015701, 1.253622, 15.957006], [1.508299, 4.270297, 0.0001], [1.508299, 4.270257, 7.978653], [1.508299, 4.270217, 15.957206], [4.297993, 3.987966, 7.978406], [4.297993, 3.987926, 15.956959], [5.523835, -1e-05, 1.994638], [-0.000165, -5e-05, 9.973191], [-0.000165, -9e-05, 17.951744], [2.762197, 2.76199, 1.994638], [2.762197, 2.76195, 9.973191], [2.762197, 2.76191, 17.951744], [1.508299, 1.253682, 3.989176], [1.508299, 1.253642, 11.967729], [1.508299, 1.253602, 19.946282], [4.297993, 1.535973, 3.989424], [4.297993, 1.535933, 11.967977], [4.297993, 1.535893, 19.94653], [1.226007, 3.987986, 3.989129], [1.226007, 3.987946, 11.967682], [1.226007, 3.987906, 19.946235], [4.015701, 4.270278, 3.989376], [4.015701, 4.270238, 11.967929], [4.015701, 4.270198, 19.946482], [0.000165, -3e-05, 5.983914], [0.000165, -7e-05, 13.962467], [2.761803, 2.76197, 5.983914], [2.761803, 2.76193, 13.962467], [2.761803, 2.76189, 21.94102], [0.0, 0.0, 0.0], [0.0, -4e-05, 7.978553], [0.0, -8e-05, 15.957106], [2.762, 2.76196, 7.978553], [2.762, 2.76192, 15.957106], [0.0, -2e-05, 3.989276], [0.0, -6e-05, 11.967829], [0.0, -0.0001, 19.946382], [2.762, 2.76198, 3.989276], [2.762, 2.76194, 11.967829], [2.762, 2.7619, 19.946382], [2.761964, -1e-05, 1.994638], [2.761964, -5e-05, 9.973191], [2.761964, -9e-05, 17.951744], [-5e-05, 2.76199, 1.994638], [-5e-05, 2.76195, 9.973191], [-5e-05, 2.76191, 17.951744], [2.762036, -3e-05, 5.983914], [2.762036, -7e-05, 13.962467], [5e-05, 2.76197, 5.983914], [5e-05, 2.76193, 13.962467], [5e-05, 2.76189, 21.94102], [1.14068, 1.715404, 23.961683], [1.139786, 1.703309, 32.103398], [1.138892, 1.691214, 40.245113], [3.805449, 1.138058, 24.0104], [3.804555, 1.125963, 32.152115], [3.803661, 1.113868, 40.29383], [3.805673, 1.141192, 0.03395], [1.718103, 4.379674, 23.9425], [1.717209, 4.367579, 32.084215], [1.716315, 4.355484, 40.22593], [4.382872, 3.802329, 23.991216], [4.381978, 3.790234, 32.132931], [4.381084, 3.778139, 40.274646], [4.383096, 3.805463, 0.014766], [0.039838, 5.497329, 26.079227], [0.038944, 5.485234, 34.220942], [0.03805, 5.473139, 42.362657], [2.71814, 2.778615, 26.028588], [2.717246, 2.76652, 34.170303], [2.716352, 2.754425, 42.312018], [1.457582, 1.29665, 28.059073], [1.456688, 1.284555, 36.200788], [1.455794, 1.27246, 44.342503], [4.217275, 1.448813, 28.011329], [4.216381, 1.436718, 36.153044], [4.215487, 1.424623, 44.294759], [1.305383, 4.056824, 28.083285], [1.304489, 4.044729, 36.225], [1.303595, 4.032634, 44.366715], [4.065076, 4.208988, 28.035541], [4.064182, 4.196893, 36.177256], [4.063288, 4.184798, 44.318971], [5.483715, 0.020404, 21.873673], [5.482821, 0.008309, 30.015388], [5.481927, -0.003786, 38.157103], [5.481033, -0.015881, 46.298818], [2.804518, 2.727022, 30.066026], [2.803624, 2.714927, 38.207741], [2.80273, 2.702832, 46.349456], [-0.000224, -0.003134, 23.97645], [-0.001118, -0.015229, 32.118165], [-0.002012, -0.027324, 40.25988], [2.761776, 2.758866, 23.97645], [2.760882, 2.746771, 32.118165], [2.759988, 2.734676, 40.25988], [2.762, 2.762, 0.0], [-0.000671, -0.009181, 28.047307], [-0.001565, -0.021276, 36.189022], [-0.002459, -0.033371, 44.330737], [2.761329, 2.752819, 28.047307], [2.760435, 2.740724, 36.189022], [2.759541, 2.728629, 44.330737], [2.757403, -0.018182, 26.079005], [2.756509, 5.493723, 34.22072], [2.755615, 5.481628, 42.362435], [0.016553, 2.756836, 26.077738], [0.015659, 2.744741, 34.219453], [0.014765, 2.732646, 42.361168], [2.766149, 0.011914, 21.873894], [2.765255, -0.000181, 30.015609], [2.764361, -0.012276, 38.157324], [2.763467, -0.024371, 46.299039], [5.506105, 2.748801, 30.016877], [5.505211, 2.736706, 38.158592], [5.504317, 2.724611, 46.300307]]}, "structure_after_relaxing_A": {"symbols": ["O", "O", "O", "O", "O", "O", "O", "O", "O", "O", "O", "O", "O", "O", "O", "O", "O", "O", "O", "O", "O", "O", "O", "O", "O", "O", "O", "O", "O", "O", "O", "O", "O", "Ta", "Ta", "Ta", "Ta", "Ta", "Ta", "Ta", "Ta", "Ta", "Ta", "Ta", "K", "K", "K", "Na", "Na", "Na", "K", "K", "Na", "Na", "Na", "O", "O", "O", "O", "O", "O", "O", "O", "O", "O", "O", "O", "O", "O", "O", "O", "O", "O", "O", "O", "O", "O", "O", "O", "O", "O", "O", "O", "O", "O", "O", "O", "O", "O", "O", "O", "O", "O", "O", "Zr", "Zr", "Zr", "Ti", "Ti", "Ti", "Ti", "Ti", "Ti", "Ti", "Ti", "Ti", "Ti", "Pb", "Pb", "Pb", "Pb", "Pb", "Pb", "Pb", "Pb", "Pb", "Pb", "Pb", "Pb", "Pb"], "cell": [[5.524, 0.0, 0.0], [0.0, 5.524, 0.0], [-0.002906, -0.039419, 48.401594]], "positions": [[1.307078, 1.442882, -0.021466], [1.226007, 1.535953, 7.9787], [1.227841, 1.531482, 15.953242], [4.015701, 1.253662, 7.978453], [4.021158, 1.255397, 15.949966], [1.393893, 4.143578, -0.063841], [1.508299, 4.270257, 7.978653], [1.504259, 4.267422, 15.948044], [4.297993, 3.987966, 7.978406], [4.297222, 3.991108, 15.953556], [5.514031, -0.009903, 1.985088], [-0.000165, -5e-05, 9.973191], [0.003259, -0.00351, 17.937138], [2.755485, 2.765807, 1.978768], [2.762197, 2.76195, 9.973191], [2.759887, 2.761022, 17.947741], [1.512871, 1.249535, 3.97331], [1.508299, 1.253642, 11.967729], [1.562928, 1.196327, 19.956057], [4.306264, 1.546018, 3.977846], [4.297993, 1.535933, 11.967977], [4.342457, 1.576904, 19.912007], [1.218824, 3.987755, 3.976636], [1.226007, 3.987946, 11.967682], [1.18252, 3.941916, 19.919203], [4.007215, 4.284829, 3.979717], [4.015701, 4.270238, 11.967929], [3.960256, 4.327251, 19.948468], [0.000337, 0.001947, 5.978644], [0.000165, -7e-05, 13.962467], [2.759775, 2.763032, 5.975831], [2.761803, 2.76193, 13.962467], [2.777685, 2.751116, 21.935656], [0.028706, 0.043013, 0.030478], [-0.0, -4e-05, 7.978553], [0.00106, -0.000506, 15.937904], [2.762, 2.76196, 7.978553], [2.762894, 2.761689, 15.97575], [0.001024, 0.005162, 3.999925], [-0.0, -6e-05, 11.967829], [0.000795, 0.000498, 19.904783], [2.765963, 2.766988, 3.967419], [2.762, 2.76194, 11.967829], [2.764581, 2.76643, 19.987159], [2.764742, 0.011945, 1.94137], [2.761964, -5e-05, 9.973191], [2.762825, 0.001255, 17.928384], [0.053993, 2.80946, 1.955593], [-5e-05, 2.76195, 9.973191], [0.004304, 2.761969, 17.924356], [2.760869, 0.002037, 5.979572], [2.762036, -7e-05, 13.962467], [0.003119, 2.764814, 5.978886], [5e-05, 2.76193, 13.962467], [-0.008291, 2.765157, 22.01495], [1.189229, 1.671241, 23.955759], [1.139786, 1.703309, 32.103398], [1.135706, 1.676225, 40.244271], [3.819788, 1.128074, 24.024383], [3.804555, 1.125963, 32.152115], [3.78687, 1.089619, 40.28116], [4.038177, 1.299362, -0.072138], [1.729054, 4.369639, 24.004675], [1.717209, 4.367579, 32.084215], [1.687746, 4.323522, 40.250568], [4.389196, 3.791352, 23.979248], [4.381978, 3.790234, 32.132931], [4.375544, 3.769603, 40.270737], [4.179738, 4.050252, -0.020026], [0.068015, 5.436603, 26.091927], [0.038944, 5.485234, 34.220942], [-0.048487, 5.447577, 42.386963], [2.797885, 2.715687, 26.030099], [2.717246, 2.76652, 34.170303], [2.690988, 2.659396, 42.314285], [1.474956, 1.275092, 28.064877], [1.456688, 1.284555, 36.200788], [1.35944, 1.281273, 44.360869], [4.211341, 1.370116, 28.03242], [4.216381, 1.436718, 36.153044], [4.092068, 1.294059, 44.362702], [1.377811, 4.050833, 28.081031], [1.304489, 4.044729, 36.225], [1.285311, 4.019735, 44.368424], [4.151674, 4.109081, 28.045758], [4.064182, 4.196893, 36.177256], [4.085847, 4.095565, 44.36242], [5.521958, -0.011036, 21.893108], [5.536981, -0.059583, 30.018365], [5.481927, -0.003786, 38.157103], [5.465726, -0.090114, 46.376805], [2.833605, 2.690836, 30.070652], [2.803624, 2.714927, 38.207741], [2.687201, 2.65148, 46.332097], [-0.010749, -0.00149, 23.97424], [-0.001118, -0.015229, 32.118165], [0.006943, -0.013474, 40.266887], [2.745656, 2.769767, 24.047215], [2.760882, 2.746771, 32.118165], [2.777045, 2.753381, 40.274987], [2.81513, 2.815642, 0.076501], [-0.044848, 0.043348, 28.046946], [-0.001565, -0.021276, 36.189022], [0.045447, 0.024194, 44.354997], [2.706728, 2.803687, 28.079447], [2.760435, 2.740724, 36.189022], [2.816718, 2.809448, 44.389166], [2.69304, 0.078135, 26.110064], [2.756509, 5.493723, 34.22072], [2.844538, 5.646398, 42.374852], [-0.111904, 2.839313, 26.0466], [0.015659, 2.744741, 34.219453], [0.123027, 2.812641, 42.368602], [2.7524, 0.025985, 22.093212], [2.709539, 0.067388, 30.030878], [2.764361, -0.012276, 38.157324], [2.871417, 0.151098, 46.322398], [5.433782, 2.820158, 30.019126], [5.505211, 2.736706, 38.158592], [5.685697, 2.855078, 46.352988]]}}, "run_times": ["r²SCAN relaxation of a strained layer in the DFT code, 4 runs (20 atoms): 28 to 80 s each on 16 vCPUs (AMD EPYC, Intel Xeon).", "r²SCAN bands and permittivity of a strained layer in the DFT code, 2 runs (20 atoms): 89 s each on 16 vCPUs (AMD EPYC).", "r²SCAN, HSE06, dielectric-dependent hybrid and spin–orbit levels of a strained layer in the DFT code, 2 runs (20 atoms): 134 to 239 s each on 16 vCPUs (Intel Xeon).", "r²SCAN relaxation of the superlattice (120 atoms): 337 s on 16 vCPUs (Intel Xeon)."]}